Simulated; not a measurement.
{"formula": "C10H6Cu3N16O4", "space_group": "P2_1/c", "property": "orbital make-up of the electronic states", "method": {"name": "r²SCAN+rVV10, with Löwdin's projections of the states", "program": "our DFT code", "known_error": "In our tests on 61 crystals, our DFT code and VASP agreed within 0.05 eV on a centre and 1 point on a share nine times in ten, but another choice of orbitals often changes a share by 10 to 60% of itself, and typically moves a centre by 0.1 eV, or by 0.3 for an early metal's d and 0.7 for a metal's p."}, "notes": ["Our DFT code projects the states on free atoms' orbitals, made orthogonal by Löwdin's method, and our own script averages over energy, so counts and shares are approximate.", "A shell's centre is the mean energy of the middle 80% of its filled states, over all its element's atoms, and its marks are the means around their 10% and 90% points. Its count includes its share of the bonds, so a formally empty shell has one too.", "What a shell has below the lowest energy that is counted, as in the 2s bands of N, O and F, is left out, so its count can be short.", "Energies are from the valence-band top, and states are counted down to −12 eV. A shell may have gaps between its marks, so its centre is a mean and needn't be a level. Weight in a distant band can pull a mark far out, and the centre too.", "The shares of the highest filled and the lowest empty state are means over any states that are degenerate with them. Those within 0.3 eV can differ, since a flatter band nearby can outweigh that state.", "The rest of the states lies in shells that aren't named, such as most elements' outer s, or in no orbital, as between the atoms. Most metals' empty p shells aren't projected on, so their neighbours' counts and shares take in part of that weight.", "The remaining notes are on the crystal's structure and ground state.", "r²SCAN makes azides too stable beside N₂. So an azide can seem stable though the real one would release energy by giving off N₂.", "Without a U, the gap in r²SCAN+rVV10 of a compound with moments on an open d shell can be several times too narrow.", "r²SCAN+rVV10 can choose the wrong magnetic order, or give one to a crystal that really has none."], "values": {"filled_shells": {"Cu 3d": {"electrons_per_atom": 9.3, "centre_eV": -2.47, "lower_mark_eV": -4.8, "upper_mark_eV": -1.0}, "C 2p": {"electrons_per_atom": 2.2, "centre_eV": -6.26, "lower_mark_eV": -9.7, "upper_mark_eV": -2.8}, "O 2p": {"electrons_per_atom": 4.7, "centre_eV": -4.42, "lower_mark_eV": -8.3, "upper_mark_eV": -1.8}, "N 2p": {"electrons_per_atom": 3.2, "centre_eV": -5.25, "lower_mark_eV": -8.4, "upper_mark_eV": -0.8}, "H 1s": {"electrons_per_atom": 0.6, "centre_eV": -6.77, "lower_mark_eV": -9.6, "upper_mark_eV": -4.3}}, "shares_within_0.3_eV_of_the_valence_band_top_percent": {"N 2p": 54, "Cu 3d": 31, "O 2p": 11, "C 2p": 1, "the rest": 4}, "shares_within_0.3_eV_of_the_conduction_band_bottom_percent": {"Cu 3d": 51, "N 2p": 35, "O 2p": 5, "C 2p": 1, "the rest": 7}, "shares_of_the_highest_filled_state_percent": {"N 2p": 39, "Cu 3d": 37, "O 2p": 19, "C 2p": 1, "the rest": 4}, "shares_of_the_lowest_empty_state_percent": {"Cu 3d": 58, "N 2p": 26, "O 2p": 3, "C 2p": 1, "H 1s": 1, "the rest": 10}}, "structure": {"cell": {"a": 7.354, "b": 14.802, "c": 9.167, "beta": 122.14}, "sites": [["Cu", "2a", 0, 0, 0], ["Cu", "4e", 0.1386, 0.0164, 0.705], ["C", "4e", 0.2348, 0.6698, 0.6655], ["C", "4e", 0.3855, 0.1772, 0.6911], ["C", "4e", 0.4217, 0.7198, 0.7583], ["C", "4e", 0.4318, 0.5474, 0.6765], ["C", "4e", 0.4404, 0.0467, 0.1178], ["O", "4e", 0.2724, 0.0911, 0.0346], ["O", "4e", 0.3747, 0.5705, 0.3481], ["N", "4e", 0.0499, 0.0451, 0.2348], ["N", "4e", 0.066, 0.1261, 0.254], ["N", "4e", 0.0787, 0.596, 0.968], ["N", "4e", 0.0856, 0.2028, 0.2724], ["N", "4e", 0.2421, 0.5833, 0.6263], ["N", "4e", 0.2606, 0.5958, 1.0011], ["N", "4e", 0.3824, 0.091, 0.7336], ["N", "4e", 0.4382, 0.5975, 0.0423], ["H", "4e", 0.0781, 0.6972, 0.6251], ["H", "4e", 0.2318, 0.2108, 0.6173], ["H", "4e", 0.4172, 0.7109, 0.2935]], "relaxed_in": "r²SCAN+rVV10", "starting_structure": "a measured one from the Crystallography Open Database"}, "ground_state": {"method": "r²SCAN+rVV10", "program": "our DFT code", "energy_above_hull_meV_per_atom": 362, "magnetic_order": "antiferromagnetic"}, "notes_on_the_results": {"notes": ["The remaining notes are on the crystal's structure and ground state.", "Its volume ends 6% smaller than in the measured structure from which it began. The calculation leaves out thermal and zero-point expansion."]}, "run_times": {"this_property": ["Our DFT code, r²SCAN+rVV10 single point with density of states (156 atoms, 3×3×3 k-mesh, 120-point k-mesh for the density of states, spin-polarised): 37 min on 16 vCPUs (AMD EPYC)."]}}